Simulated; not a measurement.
{"series": "A radical breaks one of a surface atom's bonds (the etchant: X; the surface: Si₀.₅Ge₀.₅(100)-(2×1), with one X on each dimer atom; the site: atom 54, (*Si)GeX₃; the bond: to *Si (a back bond); the atom's end groups: X₃; the atom's bonds to the solid: 1; the atom that the radical attacks: the reacting one; the earlier steps: 2 × X₂)", "what_changes": "the halogen X", "about": "These values are gathered from the members' own records, and the series may have further members that aren't given here. A pair of members is compared in the methods that have both. The methods disagree on it if two put it in opposite orders, each by more than any stated margin, and it's otherwise too close to tell if one is within that margin. Signs are counted likewise. A percentage is null where the mean size is within the margin. Agreement between methods doesn't show that they're right.", "quantities": [{"quantity": "the reaction energy, in eV", "methods_and_checks": [{"for": ["F"], "about": "Plane-wave PAW DFT on slabs in the DFT code, with no zero-point terms. A learned potential proposed the structures, r²SCAN+rVV10 converged them, and any other method is a single point on those. For five abstractions of H from silanes and germane by H or Br atoms in the gas, whose measured activation energies are 0.03 to 0.22 eV, r²SCAN+rVV10 and HSE06-D3(BJ) gave no barrier, and CCSD(T) on r²SCAN+rVV10's paths was 67% too low, so all missed our mark. The highest step of one atom's removal didn't predict the measured activation energies of eight whole etches of Si and SiO₂, and missed our mark. Three of those, all by halogens or their atoms, had a stage for which no path to a stable product was found, and the other five were off by 0.8 eV on average (about 80%). RPBE has no dispersion term, so can put a state that dispersion binds, as it does a large adsorbed molecule, far too high. The methods' agreement is therefore also counted without it."}, {"for": ["Cl"], "about": "Plane-wave PAW DFT on slabs in the DFT code, with no zero-point terms. A learned potential proposed the structures, r²SCAN+rVV10 converged them, and any other method is a single point on those. For five abstractions of H from silanes and germane by H or Br atoms in the gas, whose measured activation energies are 0.03 to 0.22 eV, r²SCAN+rVV10 and HSE06-D3(BJ) gave no barrier, and CCSD(T) on r²SCAN+rVV10's paths was 67% too low, so all missed our mark. The highest step of one atom's removal didn't predict the measured activation energies of eight whole etches of Si and SiO₂, and missed our mark. Three of those, all by halogens or their atoms, had a stage for which no path to a stable product was found, and the other five were off by 0.8 eV on average (about 80%). RPBE has no dispersion term, so can put a state that dispersion binds, as it does a large adsorbed molecule, far too high. The methods' agreement is therefore also counted without it. A value “on a cluster” is a hybrid's on the slab, corrected to the named method on a cluster that is cut from it, and so isn't independent of that hybrid's."}], "members": [{"member": "F", "note": "Its own record lists a doubt. A search for the etchant's first reaction there has a record of its own. Earlier steps left its group in a pit, and the value includes the relief of any strain there.", "r²SCAN+rVV10": -2.61, "HSE06-D3(BJ)": -2.64, "rev-vdW-DF2": -2.95, "RPBE": -3.7}, {"member": "Cl", "note": "Its own record lists a doubt. Earlier steps left its group in a pit, and the value includes the relief of any strain there. Its layer is crowded, and the value includes that strain or its relief.", "r²SCAN+rVV10": -3.65, "HSE06-D3(BJ)": -3.49, "rev-vdW-DF2": -3.55, "RPBE": -5.28, "ωB97M-V on a cluster": -3.51}], "agreement": {"margin": 0.03, "all methods but RPBE and ωB97M-V on a cluster": {"on_each_member's_sign": {"agree": 2, "disagree": 0}, "on_each_pair's_order": {"agree": 1, "disagree": 0}}, "all methods": {"on_each_member's_sign": {"agree": 2, "disagree": 0}, "on_each_pair's_order": {"agree": 1, "disagree": 0}}, "HSE06-D3(BJ) against r²SCAN+rVV10": {"on_each_member's_sign": {"agree": 2, "disagree": 0}, "on_each_pair's_order": {"agree": 1, "disagree": 0}, "mean_difference": 0.065, "mean_absolute_difference_as_percent_of_the_mean_size": 3.0, "mean_absolute_difference_in_changes_between_members_as_percent_of_their_mean_size": 18.3}, "rev-vdW-DF2 against r²SCAN+rVV10": {"on_each_member's_sign": {"agree": 2, "disagree": 0}, "on_each_pair's_order": {"agree": 1, "disagree": 0}, "mean_difference": -0.12, "mean_absolute_difference_as_percent_of_the_mean_size": 7.0, "mean_absolute_difference_in_changes_between_members_as_percent_of_their_mean_size": 42.3}, "RPBE against r²SCAN+rVV10": {"on_each_member's_sign": {"agree": 2, "disagree": 0}, "on_each_pair's_order": {"agree": 1, "disagree": 0}, "mean_difference": -1.36, "mean_absolute_difference_as_percent_of_the_mean_size": 43.5, "mean_absolute_difference_in_changes_between_members_as_percent_of_their_mean_size": 51.9}}}]}